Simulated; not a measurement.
{"formula": "Fe3Pd2", "space_group": "P4/mmm", "property": "magnetic ground state among collinear orders", "method": {"name": "r²SCAN", "program": "dft", "known_error": "On metals of V to Ni other than oxides and halides in our tests, it told rightly whether a magnet has a net moment or is an antiferromagnet in 82 of 96, made strong magnets' net moments 14% too large on average, and gave moments to 13 of 22 that have no magnetic order. Its competing phases and elements may have used one too. Put on one zero, their energies agreed within 0.13 meV per atom in nine of ten, but about one magnetic run in fifty ended in another state."}, "notes": ["The moments are spins alone, and a site's is that within a sphere whose radius is about 0.4 of its atom's shortest bond.", "A label such as Fe1 counts that element's sites, in the structure's order.", "Moments that are too large can reverse the polarisation's sign, as they do in iron.", "r²SCAN puts the magnetic metals Cr, Fe and Co too low in energy beside many of their compounds, so one that has been made can seem unstable, most of all where that element is among its competing phases.", "In our tests r²SCAN made most magnetic metals' net moments too large, a few by over half. A weak moment can be several times too large, and even a large one may not be real."], "caution": "Some of these results are doubtful; see the notes after them.", "structure": {"cell": {"a": 2.739, "c": 17.825}, "sites": [["Fe", "1a", 0, 0, 0], ["Fe", "1d", 0.5, 0.5, 0.5], ["Fe", "2g", 0, 0, 0.2071], ["Fe", "2g", 0, 0, 0.4123], ["Pd", "2h", 0.5, 0.5, 0.1031], ["Pd", "2h", 0.5, 0.5, 0.3119]], "relaxed_in": "r²SCAN", "starting_structure": "a guess, made by putting other elements into another crystal's structure, and relaxing or resizing it with learned potentials"}, "values": {"magnetic_order": "ferromagnetic", "kind_of_order_is_decided_in_this_method": true, "net_moment_μB_per_formula_unit": 9.82, "magnetisation_T": 1.71, "site_moments_μB": {"Fe1": 3.29, "Fe2": 2.82, "Fe3": 3.3, "Fe4": 3.1, "Pd1": 0.38, "Pd2": 0.38}, "spin_polarisation_at_fermi_level_percent": -63, "list_of_orders": [{"order": "parallel spins", "energy_meV_per_magnetic_atom": 0}, {"order": "spins opposed in none of the Fe2–Fe4 pairs at 2.48 Å, none of the Fe3–Fe4 pairs at 3.65 Å and all of the Fe1–Fe3 pairs at 3.68 Å", "energy_meV_per_magnetic_atom": 22}, {"order": "spins opposed in none of the Fe2–Fe4 pairs at 2.48 Å, all of the Fe3–Fe4 pairs at 3.65 Å and none of the Fe1–Fe3 pairs at 3.68 Å", "energy_meV_per_magnetic_atom": 26}, {"order": "spins opposed in all of the Fe2–Fe4 pairs at 2.48 Å, none of the Fe3–Fe4 pairs at 3.65 Å and none of the Fe1–Fe3 pairs at 3.68 Å", "energy_meV_per_magnetic_atom": 239}]}, "ground_state": {"method": "r²SCAN", "program": "dft", "energy_above_hull_meV_per_atom": 13}, "notes_on_the_results": {"notes": ["By their coarse meshes of k-points, the list's energies can be several meV off.", "The polarisation is averaged over about 0.1 eV, and is negative since it favours the minority spin.", "This is the lowest state found from 28 collinear starts. The list's distances and energies, per Fe, are from rougher runs with fewer k-points, on the structure relaxed from parallel spins. With the two compared states relaxed and with the full k-points, the best other state lies 25 meV per Fe higher. The list leaves out further states, from +52 up."]}}